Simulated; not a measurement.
{"material": "amorphous SiO₂/largely crystalline HfO₂ with an oxide layer of 75% Mg and 25% Ta", "family": "dipole layers between amorphous silica and largely crystalline hafnia", "design": {"dopant": "Mg", "codopant": "Ta", "share": 25}, "added_cations_1e14_per_cm2": {"Mg": 5.44, "Ta": 1.81}, "method": "Learned potentials made this structure. NEP89 quenched the two films, and PET-MAD relaxed them, and then, with every mass set to 25 u, melted the middle of the stack at 5000 K, held it at 3200 K for 4.5 ps, cooled it to 1400 K in 9 ps and then to 100 K, and relaxed it. r²SCAN at 500 eV (PAW, Γ point, dipole correction) then relaxed it for up to 12 steps, towards 0.12 eV/Å. Atoms tagged 0 stayed where the potentials put them, and those tagged 2 moved as one body. The undoped stacks' and crystalline oxides' values were calculated beforehand in the DFT code, with the same PAW files. A threshold shift is the vacuum step of a blank, which is the same stack with a layer of HfO₂, less this stack's.", "check_against_measurements": "This method missed its check: for six elements, differences between mean shifts were 0.32 V off, where 0.25 was allowed and predicting no change gives 0.44. That supports a large change's direction, and not its size. The other quantities are unchecked.", "limits": "There is no silicon channel, gate metal or fixed charge, and the layer was put at the interface by hand. The potentials have no explicit long-range electrostatics. PET-MAD's energies favour large dipoles more than r²SCAN's do, so it probably exaggerates differences between layers. The slab's free faces can set its gap. The melt's height is fixed by an assumed volume for each oxide, which the added thickness mostly repeats.", "note": "This is one small glass. Its step scatters from glass to glass by 0.6 to 1.2 V, depending on the layer, so only the mean of many is a prediction. A state's shares are as the DFT code divides it among the atoms, and another division would give other shares.", "zero_of_the_shifts": "The blank only adds HfO₂ to HfO₂, which should shift nothing, yet its vacuum step lies 0.26 ± 0.05 V from that of the stack with no layer, for an unknown cause. So the zero of these shifts is unsure by about that much, and those from the blank were mostly more negative than the measured ones.", "threshold_shift_of_all_cells_V": {"mean": -0.267, "standard_error": 0.081, "cells": 128, "mean_from_the_stack_with_no_layer": -0.003}, "r2SCAN": {"vacuum_step_hafnia_less_silica_eV": -1.434, "slab_gap_eV": 3.815, "highest_filled_state_shares": {"O": 0.95, "Si": 0.02, "Hf": 0.02, "Ta": 0.0, "Mg": 0.01}, "lowest_empty_state_shares": {"O": 0.37, "Si": 0.03, "Hf": 0.07, "Ta": 0.53, "Mg": 0.01}, "threshold_shift_V": 0.157, "largest_force_left_eV_per_angstrom": 0.103, "dopants": {"Mg": {"effective_coordination_number": 4.58, "oxygen_bond_angstrom": 2.034, "share_of_its_oxygens_on_Si": 0.42, "share_of_its_oxygens_on_Hf": 0.79}, "Ta": {"effective_coordination_number": 4.36, "oxygen_bond_angstrom": 1.909, "share_of_its_oxygens_on_Si": 0.33, "share_of_its_oxygens_on_Hf": 0.67}}, "Si_O_Si_bridges": 40, "oxygens_on_one_Si": 16, "O_O_bonds": 0}, "structure_from_the_learned_potentials": {"cell_angstrom": [10.5, 10.5, 29.0], "elements": "O O O O O O Si O Si Si Si O O O O O Si Si Si O O O O O O Si Si Si O O O Si O O O O Si O O O O Si O O O O Si Si O O Si Si O O Si O O O O O Si Si Si Si O O O Si O O O Si O O Hf O O Hf Hf Hf O O O Hf O O O O Hf O O O Hf O O Hf O O O O Hf O Hf O O Hf O O O O O O Hf Hf Hf O Hf Hf O O O Hf Hf O Hf O O O Hf O Hf O O O O O O O O Hf Hf O O Hf O Ta O Mg Mg O O Mg Mg O O O Mg O O Mg O O Ta", "tags": "0100011001001011101011011001110111101000011011110111000011000001101010102222111211211221221221212221112212222111221111111222111212112121212222111111111111111111111", "positions_angstrom": [[2.609, 7.785, 8.49], [10.464, 4.752, 14.842], [5.663, 5.964, 8.707], [4.306, 8.141, 6.542], [8.296, 1.01, 6.378], [9.066, 7.19, 14.564], [8.05, 8.681, 10.628], [8.242, 5.737, 7.702], [5.286, 4.387, 8.641], [8.696, 3.548, 11.989], [10.488, 8.053, 6.656], [6.395, 3.799, 7.631], [4.771, 1.902, 14.92], [2.153, 3.563, 5.922], [5.438, 3.822, 10.086], [1.306, 9.637, 9.754], [2.585, 3.462, 11.84], [8.825, 5.439, 6.215], [1.3, 8.051, 9.355], [3.838, 4.085, 7.979], [5.347, 1.208, 10.64], [4.49, 0.435, 17.03], [0.274, 1.742, 6.211], [7.109, 3.02, 11.798], [1.866, 6.222, 15.648], [6.728, 1.001, 6.708], [0.624, 3.317, 6.456], [5.297, 6.902, 16.494], [7.863, 7.232, 9.876], [9.377, 9.592, 10.381], [6.477, 1.127, 8.336], [5.852, 0.164, 9.484], [8.714, 4.948, 12.86], [6.84, 9.675, 10.264], [7.013, 10.198, 14.09], [6.797, 8.0, 7.726], [0.465, 3.149, 9.701], [1.538, 8.068, 6.138], [9.853, 0.628, 8.406], [2.889, 5.972, 6.466], [6.051, 10.086, 6.284], [1.765, 6.518, 12.115], [9.627, 3.731, 10.581], [4.785, 4.361, 5.562], [3.987, 7.9, 16.734], [4.182, 3.046, 12.073], [5.568, 2.715, 11.221], [10.49, 0.085, 9.765], [9.567, 6.902, 5.918], [1.93, 3.538, 10.327], [8.462, 1.279, 16.34], [9.724, 5.856, 13.797], [9.976, 4.324, 5.886], [4.895, 9.647, 8.606], [7.15, 6.618, 8.519], [6.222, 2.207, 5.725], [2.75, 7.494, 12.903], [1.392, 7.033, 10.608], [7.487, 4.775, 5.452], [0.604, 3.731, 8.01], [3.409, 4.463, 6.444], [5.507, 8.925, 7.288], [6.265, 3.812, 6.011], [1.478, 4.669, 15.662], [2.852, 2.516, 18.59], [0.049, 7.833, 8.307], [8.122, 8.413, 12.209], [2.859, 7.511, 6.906], [0.315, 6.499, 12.828], [9.984, 9.557, 6.307], [9.387, 0.404, 15.239], [9.77, 0.587, 6.799], [8.876, 3.632, 21.534], [1.883, 8.884, 21.54], [7.127, 10.297, 22.019], [3.627, 1.238, 23.548], [0.182, 5.147, 20.02], [8.719, 2.182, 19.519], [1.689, 1.004, 19.425], [5.378, 2.384, 23.122], [10.184, 7.566, 19.665], [3.714, 7.69, 19.668], [3.632, 8.929, 23.499], [3.124, 2.004, 16.591], [1.832, 6.006, 18.317], [1.88, 6.162, 21.731], [7.129, 6.488, 23.543], [10.407, 10.212, 13.052], [7.128, 5.047, 22.017], [1.879, 3.634, 21.536], [9.413, 6.07, 17.299], [5.381, 3.63, 21.535], [3.628, 10.296, 22.022], [5.566, 9.12, 18.661], [8.878, 8.881, 21.537], [5.708, 7.414, 19.626], [0.13, 6.488, 23.545], [5.377, 0.91, 21.733], [7.129, 1.239, 23.543], [2.709, 3.705, 15.223], [8.742, 9.228, 13.841], [0.354, 2.513, 19.581], [8.877, 2.385, 23.118], [3.63, 3.679, 23.493], [6.598, 2.432, 19.159], [1.881, 7.633, 23.123], [1.879, 0.911, 21.732], [0.128, 1.239, 23.546], [3.63, 6.486, 23.544], [9.188, 1.1, 17.825], [0.979, 3.912, 17.047], [3.653, 4.723, 19.877], [0.128, 10.298, 22.021], [3.629, 5.047, 22.017], [9.076, 9.212, 19.122], [4.692, 3.47, 17.154], [5.381, 4.053, 18.952], [1.714, 4.154, 19.08], [7.719, 7.641, 19.086], [5.501, 6.105, 17.961], [4.264, 9.502, 14.647], [5.379, 7.634, 23.119], [1.879, 2.384, 23.121], [0.128, 8.93, 23.496], [3.586, 9.338, 18.172], [3.418, 0.007, 19.891], [9.592, 8.878, 17.191], [8.878, 0.908, 21.731], [1.701, 7.31, 19.759], [5.377, 8.882, 21.534], [2.984, 7.858, 14.853], [7.637, 0.056, 19.799], [5.379, 6.159, 21.728], [6.905, 5.321, 19.913], [7.126, 8.93, 23.493], [1.362, 1.368, 15.241], [7.129, 3.681, 23.495], [0.084, 10.356, 19.941], [0.126, 3.681, 23.492], [0.128, 5.049, 22.018], [8.879, 7.634, 23.122], [8.879, 6.16, 21.731], [8.758, 3.909, 18.599], [8.898, 5.888, 19.244], [1.99, 0.451, 17.523], [0.357, 1.412, 13.659], [1.7, 2.361, 12.686], [0.501, 10.22, 16.397], [9.448, 4.129, 16.744], [2.396, 5.01, 12.298], [7.006, 0.539, 16.588], [6.193, 0.534, 18.477], [0.75, 7.365, 16.97], [6.574, 7.776, 16.129], [1.687, 8.629, 18.31], [1.416, 8.751, 15.501], [8.368, 7.475, 16.51], [9.423, 2.45, 12.955], [0.41, 1.575, 10.276], [4.653, 4.074, 15.261], [8.398, 2.784, 15.881], [4.758, 5.995, 15.268], [5.534, 0.22, 15.21]]}, "structure_after_r2SCAN": {"cell_angstrom": [10.5, 10.5, 29.0], "elements": "O O O O O O Si O Si Si Si O O O O O Si Si Si O O O O O O Si Si Si O O O Si O O O O Si O O O O Si O O O O Si Si O O Si Si O O Si O O O O O Si Si Si Si O O O Si O O O Si O O Hf O O Hf Hf Hf O O O Hf O O O O Hf O O O Hf O O Hf O O O O Hf O Hf O O Hf O O O O O O Hf Hf Hf O Hf Hf O O O Hf Hf O Hf O O O Hf O Hf O O O O O O O O Hf Hf O O Hf O Ta O Mg Mg O O Mg Mg O O O Mg O O Mg O O Ta", "tags": "0100011001001011101011011001110111101000011011110111000011000001101010102222111211211221221221212221112212222111221111111222111212112121212222111111111111111111111", "positions_angstrom": [[2.609, 7.785, 8.49], [10.356, 4.715, 14.702], [5.663, 5.964, 8.707], [4.306, 8.141, 6.542], [8.296, 1.01, 6.378], [8.964, 7.138, 14.491], [8.034, 8.678, 10.608], [8.242, 5.737, 7.702], [5.286, 4.387, 8.641], [8.625, 3.523, 11.92], [10.488, 8.053, 6.656], [6.395, 3.799, 7.631], [4.687, 1.874, 14.734], [2.153, 3.563, 5.922], [5.429, 3.813, 10.077], [1.294, 9.612, 9.777], [2.525, 3.44, 11.808], [8.825, 5.439, 6.215], [1.292, 8.032, 9.35], [3.838, 4.085, 7.979], [5.282, 1.197, 10.613], [4.377, 0.415, 16.864], [0.274, 1.742, 6.211], [7.053, 2.963, 11.773], [1.739, 6.209, 15.482], [6.728, 1.001, 6.708], [0.624, 3.317, 6.456], [5.146, 6.867, 16.328], [7.853, 7.226, 9.87], [9.357, 9.572, 10.333], [6.477, 1.127, 8.336], [5.84, 0.164, 9.481], [8.602, 4.937, 12.757], [6.831, 9.686, 10.264], [6.942, 10.156, 14.0], [6.797, 8.0, 7.726], [0.428, 3.134, 9.68], [1.538, 8.068, 6.138], [9.853, 0.628, 8.406], [2.889, 5.972, 6.466], [6.051, 10.086, 6.284], [1.677, 6.473, 12.05], [9.56, 3.699, 10.515], [4.785, 4.361, 5.562], [3.845, 7.869, 16.585], [4.126, 3.056, 12.035], [5.513, 2.696, 11.201], [10.483, 0.071, 9.764], [9.567, 6.902, 5.918], [1.885, 3.539, 10.298], [8.338, 1.297, 16.191], [9.617, 5.836, 13.685], [9.976, 4.324, 5.886], [4.895, 9.647, 8.606], [7.15, 6.618, 8.519], [6.222, 2.207, 5.725], [2.67, 7.479, 12.78], [1.339, 6.947, 10.534], [7.487, 4.775, 5.452], [0.604, 3.731, 8.01], [3.409, 4.463, 6.444], [5.507, 8.925, 7.288], [6.265, 3.812, 6.011], [1.362, 4.655, 15.516], [2.715, 2.514, 18.427], [0.049, 7.833, 8.307], [8.109, 8.403, 12.182], [2.859, 7.511, 6.906], [0.216, 6.491, 12.736], [9.984, 9.557, 6.307], [9.296, 0.439, 15.109], [9.77, 0.587, 6.799], [8.741, 3.621, 21.356], [1.748, 8.872, 21.362], [6.992, 10.286, 21.841], [3.492, 1.226, 23.37], [0.061, 5.168, 19.843], [8.609, 2.18, 19.366], [1.564, 1.009, 19.278], [5.243, 2.373, 22.944], [10.038, 7.579, 19.496], [3.572, 7.686, 19.493], [3.497, 8.917, 23.321], [3.018, 1.982, 16.443], [1.709, 6.006, 18.148], [1.745, 6.15, 21.553], [6.994, 6.477, 23.365], [10.334, 10.175, 12.951], [6.993, 5.036, 21.84], [1.744, 3.622, 21.358], [9.31, 6.064, 17.162], [5.246, 3.619, 21.357], [3.493, 10.285, 21.844], [5.428, 9.116, 18.502], [8.743, 8.87, 21.359], [5.559, 7.407, 19.457], [-0.005, 6.477, 23.367], [5.242, 0.899, 21.555], [6.994, 1.227, 23.366], [2.596, 3.686, 15.098], [8.693, 9.2, 13.818], [0.228, 2.526, 19.429], [8.742, 2.374, 22.941], [3.495, 3.668, 23.315], [6.486, 2.427, 19.003], [1.746, 7.621, 22.945], [1.744, 0.9, 21.554], [-0.007, 1.228, 23.368], [3.495, 6.475, 23.366], [9.086, 1.122, 17.662], [0.845, 3.914, 16.9], [3.532, 4.712, 19.704], [-0.006, 10.287, 21.844], [3.494, 5.036, 21.839], [8.933, 9.206, 18.941], [4.586, 3.429, 16.99], [5.261, 4.04, 18.781], [1.587, 4.159, 18.905], [7.578, 7.635, 18.867], [5.349, 6.076, 17.791], [4.148, 9.491, 14.488], [5.244, 7.622, 22.941], [1.744, 2.373, 22.943], [-0.007, 8.918, 23.319], [3.445, 9.33, 18.008], [3.297, 0.004, 19.723], [9.436, 8.875, 17.002], [8.744, 0.897, 21.553], [1.556, 7.308, 19.584], [5.242, 8.871, 21.356], [2.854, 7.873, 14.714], [7.499, 0.039, 19.631], [5.244, 6.148, 21.551], [6.77, 5.316, 19.746], [6.991, 8.919, 23.316], [1.276, 1.356, 15.151], [6.994, 3.67, 23.317], [-0.059, 10.366, 19.76], [-0.009, 3.669, 23.314], [-0.007, 5.037, 21.84], [8.744, 7.622, 22.944], [8.744, 6.149, 21.553], [8.627, 3.91, 18.451], [8.764, 5.881, 19.089], [1.895, 0.425, 17.392], [0.286, 1.371, 13.562], [1.664, 2.307, 12.618], [0.393, 10.218, 16.29], [9.326, 4.121, 16.604], [2.292, 4.97, 12.299], [6.897, 0.545, 16.453], [6.054, 0.532, 18.327], [0.602, 7.346, 16.791], [6.421, 7.75, 15.969], [1.534, 8.619, 18.135], [1.271, 8.755, 15.337], [8.202, 7.438, 16.406], [9.376, 2.439, 12.874], [0.393, 1.561, 10.276], [4.547, 4.035, 15.082], [8.253, 2.803, 15.735], [4.626, 5.962, 15.102], [5.43, 0.199, 15.059]]}, "run_times": ["melt and quench of 2 cells with the learned potential PET-MAD, 64 runs (163 atoms): 2,509 to 5,820 s each on 4 vCPUs (AMD EPYC, Intel Xeon).", "r²SCAN relaxation, 128 runs (163 atoms): 96 to 949 s each on 16 vCPUs (AMD EPYC, Intel Xeon).", "HSE06 single point, 4 runs (163 atoms): 372 to 1,101 s each on 16 vCPUs (AMD EPYC, Intel Xeon)."]}